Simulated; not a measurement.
{"material": "amorphous C₆₄Si₃₆ at 2.043 g/cm³", "family": "covalent amorphous films", "design": {"base": "C", "second": "Si", "second_percent": 36, "third": null, "third_percent": 0, "fourth": null, "fourth_percent": 0, "packing": 75}, "nominal_atomic_percent": {"C": 64.0, "Si": 36.0}, "method": "One cell of this glass, which learned potentials quenched from the melt and DFT then relaxed. One cell's values scatter about the glass's. Springs hindered gas molecules from forming while it was hot, and where there is Si they also hinder any O from bonding to C or H. The density is an input. So fast a quench leaves far more dangling bonds than a real film has, and the composition may really crystallise or unmix. VASP then calculated the cells in r²SCAN+rVV10 at one k-point, without spin. A cell counts as relaxed if no force is over 0.15 eV/Å. A learned potential proposes how the ions follow a strain or a field, and directions in which it slides are pinned. That can leave one cell's modulus a fifth too high. The moduli are Voigt's averages, an upper bound. Neighbours are counted within 0.4 Å of the sum of their covalent radii but not across four-membered rings, and their means are over the atoms other than hydrogen. The mean bond length averages each kind of bond's median, and leaves out bonds to hydrogen. The formation energy is from the elements' crystals and molecules, whose runs had their own cutoff and k-meshes, with no correction. The electrons' responses are plain r²SCAN's. The spectrum is of independent electrons on a finer mesh, with the empty bands raised by HSE06's shift. The index is at 633 nm, from ε∞ in a finite field, with that spectrum's dispersion. A defect's absorption can pull a cell's index below √ε∞.", "check_against_measurements": {"summary": "Against measurements on deposited films, at their measured densities, this method's mean error, and its root-mean-square error in a change, were: Young's modulus 15% high and 31% (9 cases, and 4 with no value); index 31% high and 76% (10 cases, and 7 with no value); dielectric constant κ 4% low and 23% (13 cases, and 1 with no value). Over amorphous materials of all sorts, they were 1% high and 2% for 50 bond lengths, and 1% high and 13% for 53 coordination numbers. The index did no better than predicting no change. No formation energy or thermal conductivity was compared.", "properties": {"Young's modulus": {"bar": "missed, with an error in a change of 31%, against a bar of 22% and 143% for predicting no change", "least_change_taken_as_resolved": "37%"}, "dielectric constant κ": {"bar": "missed, with an error in a change of 23%, against a bar of 15% and 40% for predicting no change", "least_change_taken_as_resolved": "27%"}, "mean bond length": {"bar": "missed, with an error in a change of 2.7% among films, against a bar of 2% and 22% for predicting no change", "least_change_taken_as_resolved": "4%"}, "mean coordination number": {"bar": "missed, with an error in a change of 13% (15% among films), against a bar of 10% and 69% for predicting no change", "least_change_taken_as_resolved": "17%"}}, "failed": {"refractive index": "an error in a change of 76%, against a bar of 3.5% and 18% for predicting no change"}}, "atoms_in_the_cell": {"C": 64, "Si": 36}, "density_g_per_cm3": 2.043, "youngs_modulus_gpa": 132.051, "mean_coordination": 3.36, "mean_bond_length_angstrom": 1.813, "formation_energy_ev_per_atom": 0.526, "pressure_gpa": -2.857, "bulk_modulus_gpa": 86.275, "shear_modulus_gpa": 53.037, "hse06_gap_between_levels_at_gamma_ev": 0.191, "failures": ["It gave no response to a field. Its gap in r²SCAN is under 0.25 eV, which is too narrow for a finite field."], "structure_from_the_learned_potential": {"cubic_cell_side_angstrom": 11.31, "positions_angstrom": {"C": [[4.881, 11.012, 3.849], [10.861, 1.961, 8.372], [8.099, 10.611, 3.005], [9.238, 8.322, 1.339], [7.379, 2.801, 5.459], [3.636, 5.816, 10.622], [10.835, 0.507, 8.054], [1.19, 8.608, 7.55], [6.65, 3.99, 5.394], [7.117, 4.825, 8.035], [2.191, 4.437, 3.212], [6.924, 1.887, 4.377], [3.579, 4.087, 3.209], [0.797, 7.645, 6.461], [4.13, 2.403, 11.233], [6.223, 2.297, 1.235], [10.47, 9.805, 7.02], [1.384, 3.604, 2.351], [2.563, 8.563, 7.859], [5.267, 2.09, 8.393], [4.791, 5.7, 10.154], [1.008, 2.279, 8.677], [9.858, 0.943, 4.435], [2.15, 1.019, 5.764], [5.669, 10.835, 10.106], [4.143, 10.791, 2.889], [7.275, 8.981, 6.314], [7.434, 10.156, 5.412], [3.298, 10.53, 1.812], [0.626, 10.98, 8.404], [2.337, 5.772, 11.135], [0.364, 9.705, 7.806], [3.164, 7.625, 6.927], [3.945, 5.57, 5.189], [1.819, 3.161, 9.343], [8.059, 9.791, 4.089], [3.385, 2.88, 1.031], [5.627, 3.846, 4.421], [10.844, 5.111, 5.338], [4.549, 7.298, 6.847], [8.17, 2.286, 6.581], [4.402, 4.554, 4.257], [10.706, 3.775, 5.645], [9.649, 7.606, 2.44], [6.773, 7.641, 9.162], [0.237, 5.644, 4.149], [5.442, 2.69, 2.355], [2.548, 5.988, 5.16], [5.522, 2.164, 0.045], [7.419, 8.322, 10.176], [1.662, 5.361, 4.172], [2.149, 7.003, 6.104], [4.117, 3.213, 2.2], [3.0, 0.874, 6.732], [3.807, 10.293, 0.513], [0.124, 2.924, 2.718], [1.903, 3.042, 1.084], [9.93, 11.083, 7.233], [5.146, 10.341, 0.073], [7.845, 2.047, 9.459], [5.94, 2.719, 3.658], [1.135, 1.124, 4.952], [4.893, 6.182, 6.07], [3.225, 9.35, 8.872]], "Si": [[0.144, 11.026, 4.228], [1.284, 6.823, 0.869], [2.595, 9.645, 10.521], [2.102, 0.762, 8.405], [8.164, 2.264, 1.428], [8.752, 5.473, 10.51], [1.381, 4.21, 10.813], [7.022, 2.904, 8.093], [4.844, 10.185, 8.531], [6.04, 0.22, 5.133], [9.061, 5.119, 8.239], [6.491, 5.808, 9.503], [8.131, 7.359, 5.949], [4.803, 0.76, 7.106], [0.711, 9.021, 0.371], [3.59, 2.288, 9.441], [9.11, 8.235, 4.088], [6.245, 1.352, 9.872], [6.886, 9.82, 11.12], [5.982, 8.438, 7.597], [10.381, 3.937, 10.986], [6.616, 5.502, 6.383], [9.813, 0.77, 0.487], [0.584, 1.544, 1.43], [10.927, 8.95, 5.453], [11.124, 2.364, 4.492], [9.955, 3.882, 1.922], [10.794, 6.08, 2.49], [8.933, 7.663, 10.971], [1.363, 10.671, 2.021], [8.836, 0.554, 6.039], [10.37, 6.447, 6.612], [9.838, 3.161, 7.189], [9.575, 2.007, 9.87], [8.334, 1.099, 3.351], [8.649, 10.127, 1.321]]}}, "structure_relaxed_by_dft": {"cubic_cell_side_angstrom": 11.31, "positions_angstrom": {"C": [[4.856, 11.038, 3.856], [10.844, 1.997, 8.413], [8.091, 10.588, 3.06], [9.194, 8.312, 1.356], [7.382, 2.798, 5.46], [3.664, 5.838, 10.627], [10.831, 0.529, 8.103], [1.186, 8.625, 7.556], [6.633, 3.965, 5.381], [7.122, 4.808, 8.014], [2.189, 4.435, 3.2], [6.923, 1.836, 4.416], [3.573, 4.066, 3.201], [0.781, 7.661, 6.455], [4.114, 2.382, 11.229], [6.21, 2.226, 1.25], [10.509, 9.861, 6.988], [1.367, 3.633, 2.346], [2.555, 8.564, 7.864], [5.264, 2.107, 8.385], [4.823, 5.725, 10.154], [1.01, 2.306, 8.691], [9.916, 0.96, 4.4], [2.179, 1.052, 5.743], [5.692, 10.851, 10.086], [4.139, 10.822, 2.875], [7.163, 8.838, 6.257], [7.243, 9.929, 5.356], [3.287, 10.576, 1.797], [0.61, 10.995, 8.46], [2.364, 5.795, 11.152], [0.364, 9.735, 7.821], [3.15, 7.607, 6.935], [3.928, 5.541, 5.195], [1.838, 3.18, 9.358], [8.024, 9.718, 4.114], [3.377, 2.87, 1.023], [5.592, 3.785, 4.431], [10.85, 5.161, 5.343], [4.533, 7.268, 6.864], [8.204, 2.344, 6.587], [4.382, 4.521, 4.257], [10.746, 3.814, 5.643], [9.662, 7.59, 2.441], [6.842, 7.614, 9.151], [0.243, 5.622, 4.113], [5.424, 2.621, 2.373], [2.532, 5.95, 5.187], [5.508, 2.13, 0.057], [7.492, 8.318, 10.186], [1.664, 5.341, 4.173], [2.134, 6.991, 6.112], [4.109, 3.18, 2.202], [2.998, 0.854, 6.725], [3.779, 10.366, 0.48], [0.1, 2.933, 2.695], [1.892, 3.061, 1.077], [9.935, 11.12, 7.248], [5.111, 10.336, 0.029], [7.837, 2.054, 9.471], [5.905, 2.648, 3.686], [1.179, 1.16, 4.913], [4.88, 6.162, 6.073], [3.22, 9.36, 8.875]], "Si": [[0.209, 11.035, 4.191], [1.325, 6.873, 0.883], [2.561, 9.718, 10.489], [2.08, 0.782, 8.389], [8.157, 2.212, 1.432], [8.784, 5.501, 10.475], [1.393, 4.224, 10.826], [7.029, 2.915, 8.091], [4.846, 10.176, 8.516], [6.031, 0.18, 5.17], [9.056, 5.164, 8.231], [6.554, 5.788, 9.516], [8.162, 7.254, 5.911], [4.798, 0.761, 7.125], [0.675, 9.069, 0.319], [3.579, 2.28, 9.439], [9.163, 8.214, 4.094], [6.233, 1.362, 9.865], [6.884, 9.82, 11.071], [5.939, 8.381, 7.655], [10.382, 3.978, 11.018], [6.615, 5.483, 6.351], [9.812, 0.709, 0.477], [0.557, 1.56, 1.42], [10.97, 8.995, 5.418], [11.181, 2.411, 4.465], [9.872, 3.869, 1.924], [10.785, 6.045, 2.443], [9.044, 7.691, 10.953], [1.355, 10.705, 1.987], [9.064, 0.787, 6.064], [10.37, 6.467, 6.662], [9.881, 3.221, 7.215], [9.563, 2.032, 9.918], [8.323, 1.083, 3.379], [8.615, 10.112, 1.354]]}}, "run_times": ["melt and quenches on learned NEPs in LAMMPS, and an anneal on PET-MAD-S 1.6, 6 runs (100 atoms): 5,454 to 5,606 s each on 4 vCPUs (AMD EPYC).", "r²SCAN+rVV10 relaxation in VASP, 4 runs (100 atoms): 272 to 1,191 s each on 16 vCPUs (AMD EPYC, Intel Xeon).", "a step, with no result, 3 runs: 61 to 85 s each on 16 vCPUs (AMD EPYC, Intel Xeon).", "r²SCAN+rVV10 elastic constants in VASP, 4 runs (100 atoms): 1,021 to 1,401 s each on 16 vCPUs (AMD EPYC).", "HSE06 levels in VASP, 3 runs (100 atoms): 126 to 836 s each on 16 vCPUs (AMD EPYC, Intel Xeon).", "r²SCAN optical spectrum in VASP, 3 runs (100 atoms): 529 to 868 s each on 16 vCPUs (AMD EPYC)."]}